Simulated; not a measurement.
{"formula": "Zn2TeSe", "space_group": "P-4m2", "property": "shifts of the vibrations at Γ with pressure", "method": {"name": "harmonic modes at Γ, from force constants by displacements in r²SCAN+rVV10, in cells with 2% less and more volume, with the shape and atoms relaxed", "program": "The DFT code, with our own scripts for the modes and their slopes", "known_error": "In our tests on 14 insulators without moments, half of 62 measured slopes, all under 10 cm⁻¹ per GPa, were met within 0.4, and nine in ten within 1.1."}, "notes": ["A Grüneisen parameter is −d ln ν/d ln V, and a slope is that times the frequency over the bulk modulus, both at zero pressure and 0 K.", "In our tests, two codes' Grüneisen parameters differed by up to 0.15 for lines above 170 cm⁻¹, and mostly by up to 0.4 for those from 90 to 150, and none under 90 was compared. For a line near 90 cm⁻¹ that pressure softens fast, they were −5.9 and −4.4.", "Polar modes are taken at their transverse frequencies.", "The values leave out spin–orbit coupling.", "The remaining notes are on the crystal's structure and ground state.", "The gap in r²SCAN+rVV10 is typically 20 to 30% too narrow, by our tests.", "With spin–orbit coupling a gap in r²SCAN+rVV10 is usually too narrow, so it needn't be nearer the real one than the gap without."], "caution": "The crystal's structure or ground state is in some doubt; see the notes after the results.", "values": {"highest_mode_slope_cm-1_per_GPa": 7.4, "highest_mode_gruneisen_parameter": 2.24, "least_gruneisen_parameter_of_modes_from_50_cm-1": -1.4, "modes": [{"frequency_cm-1": 61, "symmetry": "E", "allowed_in": "Raman and infrared", "gruneisen_parameter": -1.4, "slope_cm-1_per_GPa": -1.5, "kinetic_energy_and_motion": "Zn 55%, Te 23%, Se 21%"}, {"frequency_cm-1": 168, "symmetry": "B2", "allowed_in": "Raman and infrared", "gruneisen_parameter": 1.4, "slope_cm-1_per_GPa": 3.9, "kinetic_energy_and_motion": "Te 57%, Se 34%; stretches Zn–Te"}, {"frequency_cm-1": 190, "symmetry": "E", "allowed_in": "Raman and infrared", "gruneisen_parameter": 1.63, "slope_cm-1_per_GPa": 5.2, "kinetic_energy_and_motion": "Zn 63%, Te 37%; stretches Zn–Te"}, {"frequency_cm-1": 191, "symmetry": "A1", "allowed_in": "Raman", "gruneisen_parameter": 1.12, "slope_cm-1_per_GPa": 3.6, "kinetic_energy_and_motion": "Zn 100%"}, {"frequency_cm-1": 195, "symmetry": "B2", "allowed_in": "Raman and infrared", "gruneisen_parameter": 1.63, "slope_cm-1_per_GPa": 5.4, "kinetic_energy_and_motion": "Zn 53%, Se 43%; stretches Zn–Se"}, {"frequency_cm-1": 196, "symmetry": "E", "allowed_in": "Raman and infrared", "gruneisen_parameter": 2.24, "slope_cm-1_per_GPa": 7.4, "kinetic_energy_and_motion": "Se 55%, Zn 43%; stretches Zn–Se"}], "bulk_modulus_GPa": 59, "percent_change_of_axes_for_1_percent_of_volume": {"a": 0.33, "c": 0.34}}, "structure": {"cell": {"a": 4.152, "c": 5.847}, "sites": [["Zn", "2g", 0, 0.5, 0.2686], ["Te", "1a", 0, 0, 0], ["Se", "1c", 0.5, 0.5, 0.5]], "relaxed_in": "r²SCAN+rVV10", "starting_structure": "an ordered model of a disordered alloy, made by putting other elements into a structure from the Materials Project or the Crystallography Open Database and relaxing it with the learned potential PET-OMat"}, "ground_state": {"method": "r²SCAN+rVV10", "program": "dft", "energy_above_hull_meV_per_atom": 25, "magnetic_order": "none"}, "notes_on_the_results": {"notes": ["A separate calculation of its harmonic spectrum, by frozen waves, found no imaginary mode at its own wavevectors.", "The remaining notes are on the crystal's structure and ground state.", "Another structure of this formula, one from Alexandria in space group I-42d, lies 11 meV per atom below the crystal."]}, "run_times": {"this_property": ["r²SCAN+rVV10 relaxation in a fixed cell, 5 runs (4 atoms, 392 k-points): from 8 s (1 step) to 14 s (2 steps) on 4 vCPUs (Intel Xeon), summing to 55 s.", "r²SCAN+rVV10 finite-difference Γ-point phonons with their ground state, 3 runs (4 atoms, 216 k-points): 17 to 19 s each on 16 vCPUs (AMD EPYC), summing to 54 s.", "Together these used 18 vCPU-minutes."]}}